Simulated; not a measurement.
{"formula": "BaTb2S4", "space_group": "Pnma", "property": "point defect", "of": {"defect": "S vacancy", "site": ["S", "4c", 0.4791, 0.25, 0.2827]}, "method": {"name": "HSE06 supercell at one k-point, with the atoms held where r²SCAN+rVV10 left them after a search in PBEsol, and corrected for its size", "program": "VASP 6.6.1, with our DFT code for the band gap and the permittivities, and pydefect 0.10.1 for the correction", "known_error": "Seven anion vacancies' levels were 0.5 eV from measured ones on average."}, "notes": ["The remaining notes are on the crystal's structure and ground state.", "Tb is calculated as trivalent, with its 4f electrons held in the core, so their moment and levels are left out. Its PAW file is pslibrary's, regenerated with an added f projector that was set by agreement with VASP.", "The gap in r²SCAN+rVV10 is usually too narrow, but the 4f levels that are left out, above all Pr's and Tb's, can really lie inside a wide gap, and make the real one narrower still."], "caution": "Some of these results are doubtful; see the notes after them.", "values": {"stable_charges": null, "transition_levels": null}, "structure": {"cell": {"a": 12.22, "b": 4.044, "c": 14.525}, "sites": [["Ba", "4c", 0.2432, 0.25, 0.1614], ["Tb", "4c", 0.0697, 0.25, 0.392], ["Tb", "4c", 0.0781, 0.25, 0.8979], ["S", "4c", 0.0808, 0.25, 0.5781], ["S", "4c", 0.2916, 0.25, 0.8345], ["S", "4c", 0.3737, 0.25, 0.5229], ["S", "4c", 0.4791, 0.25, 0.2827]], "relaxed_in": "r²SCAN+rVV10", "starting_structure": "a calculated one from the Materials Project"}, "ground_state": {"method": "r²SCAN+rVV10", "program": "our DFT code", "energy_above_hull_meV_per_atom": 0, "magnetic_order_without_4f_moments": "none"}, "notes_on_the_results": {"notes": ["Charges from +2 to 0 were calculated, in a supercell of 84 atoms whose images lie 12.1 Å apart. There, at one mean-value k-point, away from Γ, VASP relaxed seven defect structures with PBEsol, and then, with r²SCAN+rVV10, the best at each charge that the defect held. A relaxation stops, often at its first step in the second functional, once it is predicted to gain under 4 meV more in the first or 8 meV in the second, and that gain is counted. One that runs out of steps may have up to 50 meV left. The size correction (after Kumagai and Oba) uses a static permittivity of 13.7 to 15.5 by axis. Of three sites it is on the one that is lowest at a charge of +2, by 0.27 and 0.62 eV in PBEsol. Its other charges were started only there, and on another site its levels may differ. Of the four sites that S has, only three were calculated.", "VASP then ran HSE06 on two of the defect's structures and on the perfect cell, with the atoms held. Those are the states that were stable in r²SCAN or might become so, and the hybrid hasn't tested any other charge. The valence-band top is the perfect cell's highest level, moved by r²SCAN's step from its k-point to the true top, and the gap of 2.6 eV is HSE06's by our DFT code. The 4f electrons of Tb are held in the core, so any band edge, level or trapping that they would bring is left out.", "Its levels in HSE06 aren't settled, since not every run finished soundly.", "Counting from the valence-band top, the study from r²SCAN+rVV10's energies, in the same gap, has (+2/+1) shallow, about 0.13 eV from the conduction-band bottom by a hydrogen-like model; (+1/0) shallow, about 0.032 eV from the conduction-band bottom by a hydrogen-like model.", "These further numbers aren't settled. HSE06 has only a state at a charge of +2, and so no level."]}, "run_times": {"this_property": ["Our DFT code, r²SCAN single point (28 atoms, 12 k-points): 29 s on 4 vCPUs (Intel Xeon).", "Our DFT code, r²SCAN single point (28 atoms, 81 k-points): 12 s on 16 vCPUs (Intel Xeon).", "Our DFT code, r²SCAN single point with band energies (28 atoms, 12 k-points, bands at 45 k-points): 22 s on 16 vCPUs (Intel Xeon).", "Our DFT code, r²SCAN single point with band energies, 2 runs (28 atoms, bands at 4 k-points): 35 s (24 k-points) and 40 s (12 k-points) on 4 vCPUs (Intel Xeon).", "Our DFT code, HSE06 single point (28 atoms, 12 k-points): 2.6 min on 32 vCPUs (Intel Xeon).", "Our DFT code, r²SCAN DFPT Γ-point phonons, permittivity and Born charges with their ground state (28 atoms, 24 k-points, 160-point k-mesh for the field's response in a reduced basis): 34 min on 16 vCPUs (Intel Xeon).", "pydefect, finite-size charge corrections, 7 runs: 2 s each on 4 vCPUs, summing to 14 s.", "Its runs, timed or not, include those on the perfect crystal, and the semilocal search for the defect's structures."]}}